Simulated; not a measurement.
{"formula": "K3La2ScSe6", "space_group": "C2/m", "property": "electric field gradients and quadrupole couplings", "method": {"name": "r²SCAN+rVV10", "program": "dft", "known_error": "In our tests on 74 crystals, 83 quadrupole couplings of various elements lay typically 10% from the measured ones, and within 25% four times in five, though small ones can be far off."}, "notes": ["The gradients are for atoms at rest. Vzz is the tensor's principal value of largest size. A coupling is the size of eQVzz/h, for the isotope's tabulated quadrupole moment Q (Stone, IAEA, INDC(NDS)-0833, 2021). A site's number counts its element's sites in the structure's order.", "The remaining notes are on the crystal's structure and ground state.", "The gap in r²SCAN+rVV10 is typically 20 to 30% too narrow, by our tests."], "values": {"sites": {"K1": {"Vzz_1e21_V_per_m2": -1.73, "asymmetry": 0.54, "isotope": "39K", "quadrupole_coupling_size_MHz": 2.53, "highest_NQR_line_MHz": 1.32}, "K2": {"Vzz_1e21_V_per_m2": -1.4, "asymmetry": 0.03, "isotope": "39K", "quadrupole_coupling_size_MHz": 2.05, "highest_NQR_line_MHz": 1.02}, "La": {"Vzz_1e21_V_per_m2": 4.99, "asymmetry": 0.02, "isotope": "139La", "quadrupole_coupling_size_MHz": 24.8, "highest_NQR_line_MHz": 5.32}, "Sc": {"Vzz_1e21_V_per_m2": -0.094, "asymmetry": 0.04, "Vzz_axis": "towards a neighbouring Se", "isotope": "45Sc", "quadrupole_coupling_size_MHz": 0.501, "highest_NQR_line_MHz": 0.107}, "Se1": {"Vzz_1e21_V_per_m2": 5.23, "asymmetry": 0.05}, "Se2": {"Vzz_1e21_V_per_m2": 5.19, "asymmetry": 0.08}}}, "structure": {"cell": {"a": 7.402, "b": 12.824, "c": 7.934, "beta": 108.23}, "sites": [["K", "2a", 0, 0, 0], ["K", "4g", 0, 0.3298, 0], ["La", "4h", 0, 0.1663, 0.5], ["Sc", "2d", 0, 0.5, 0.5], ["Se", "4i", 0.2602, 0, 0.7091], ["Se", "8j", 0.225, 0.3447, 0.709]], "relaxed_in": "r²SCAN+rVV10", "starting_structure": "a calculated one from the Alexandria database"}, "ground_state": {"method": "r²SCAN+rVV10", "program": "dft", "energy_above_hull_meV_per_atom": 24, "magnetic_order": "none"}, "run_times": {"this_property": ["r²SCAN+rVV10 single point with electric field gradients (12 atoms, 108 k-points): 15 s on 16 vCPUs (Intel Xeon)."]}}